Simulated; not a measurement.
{"material": "amorphous Y₀.₈Si₀.₂O₁.₆ on monolayer WSe₂", "family": "amorphous insulators on monolayer channels", "design": {"channel": "WSe2", "host": "Y", "guest": "Si", "share": 0.2, "nitrogen": 0}, "what": "one periodic stack of amorphous Y₀.₈Si₀.₂O₁.₆ and monolayer WSe₂, with two interfaces", "formula": "W12Y36H8O76Se24Si9", "method": "A stack is periodic, with one perfect trigonal prismatic sheet of 12 formula units between the two faces of a film of the insulator. The film was melted and quenched alone by the learned potential PET-MAD, with every mass set to 25 u, and four hydrogens on each face, which extra anions balance (two H₂O in an oxide). Restraints kept it within 21 Å, the anions apart, and each hydrogen on an anion near its face. That potential, with D3's dispersion, laid the sheet on the film and set the stack's height. Then r²SCAN+rVV10 relaxed its atoms for up to about eight steps at Γ, and r²SCAN at one other k-point lined up the sheet and the film's middle by the potentials at their atoms. The insulator's edges are medians over 6 cells of the glass alone, which PET-MAD quenched and r²SCAN relaxed. They are from PBE0 with 1/ε∞ of exact exchange, in one snapshot of PET-MAD's zero-point and 300 K vibrations. The sheet is cut from the 2H crystal, as r²SCAN+rVV10 relaxes that. Its edges are the free sheet's in HSE06, each moved as spin–orbit coupling moves r²SCAN's. The code is our DFT code, but for the crystal, the spin–orbit shifts and the glass's ε∞, which are VASP's.", "check_against_measurements": {"summary": "This method failed its check, against 20 barriers for holes by photoemission on MoS₂ and WS₂ of one or more layers. A change of insulator was 1.31 eV off (root mean square), where 0.5 was allowed and predicting no change gives 1.28. The values were 1.0 eV off, and the worst, one each of TiO₂ and ZnO, 2.5 eV. Three changes of channel on silica were 0.95 eV off, against 0.57. Six conduction edges by internal photoemission were from 0.4 eV too low to 1.4 eV too high. These figures are from before hydrogen was tethered to the anions in the melt. The channel's gap, which the barrier for electrons subtracts, is unchecked, as are the density, the permittivity and the bonds.", "properties": {}}, "caveats": ["The barriers rest on the dipoles of the film's faces, which the potential and the assumed amount of hydrogen set, and the standard errors leave that out. The potential feels no long-range field, and nothing keeps a film unpolarised. So a stack's barriers are for the film's middle, between faces whose own can differ by 2 eV. An insulator that is grown on a sheet may meet it quite differently, and its screening of the sheet's gap isn't included.", "A stack has a gap if r²SCAN gives it over 0.3 eV at its one k-point. The others are averaged in, and the mean is unsound if they are the majority.", "By our own rule, a cell is partly crystallised if its cations' strongest Bragg peak is over half a perfect crystal's. Glassy ones have 0.15 to 0.4 of it, and some lie between.", "The hybrid's gaps of these glasses can miss those of real films by about 2 eV either way. Silica's is 9.9 eV against a measured 8.9 (Afanas'ev and Stesmans, 2000).", "The quick quench leaves defects in some films, such as molecules of water, or silicon with under four anions."], "this_stack": {"electron_barrier_ev": 3.073, "hole_barrier_ev": 1.434, "r2scan_gap_at_one_k_point_ev": 2.158}, "mean_of_all_stacks": {"electron_barrier_ev": 2.664, "hole_barrier_ev": 1.844, "percent_with_a_gap": 100.0}, "partly_crystallised": false, "strongest_bragg_peak_of_the_cations": 0.286, "closest_pair_across_without_hydrogen": {"atoms": "Se–O", "angstrom": 3.05}, "hydrogens_on_no_anion": 0, "oxygens_with_two_or_more_hydrogens": 0, "silicons_with_under_four_anions": 0, "quench_ps": 14.4, "structure_from_learned_potential": {"lattice_angstrom": [[11.424, 0.0, 0.0], [-5.712, 9.894, 0.0], [0.0, 0.0, 25.095]], "sites_fractional": [["W", 0.1773, 0.6552, 0.0498], ["Se", 0.8447, 0.3216, 0.9829], ["Se", 0.8433, 0.3219, 0.1163], ["W", 0.3443, 0.9866, 0.05], ["Se", 0.011, 0.6556, 0.9834], ["Se", 0.0097, 0.6545, 0.1159], ["W", 0.1753, 0.1532, 0.05], ["Se", 0.8443, 0.8226, 0.9838], ["Se", 0.843, 0.8208, 0.116], ["W", 0.3435, 0.4916, 0.0496], ["Se", 0.0096, 0.1556, 0.9847], ["Se", 0.0107, 0.1557, 0.1164], ["W", 0.5099, 0.8213, 0.05], ["Se", 0.1765, 0.4889, 0.9832], ["Se", 0.1773, 0.4894, 0.1164], ["W", 0.5129, 0.3216, 0.0486], ["Se", 0.1787, 0.988, 0.9844], ["Se", 0.1777, 0.9884, 0.1165], ["W", 0.6765, 0.6554, 0.0494], ["Se", 0.3414, 0.3216, 0.9847], ["Se", 0.3458, 0.3222, 0.1134], ["W", 0.8433, 0.9883, 0.0503], ["Se", 0.5102, 0.656, 0.9832], ["Se", 0.5105, 0.6549, 0.1163], ["W", 0.6786, 0.1549, 0.0494], ["Se", 0.344, 0.8211, 0.9831], ["Se", 0.3434, 0.8207, 0.1167], ["W", 0.8444, 0.4878, 0.0494], ["Se", 0.5103, 0.1526, 0.9831], ["Se", 0.5119, 0.1549, 0.1144], ["W", 0.0106, 0.8215, 0.05], ["Se", 0.6792, 0.4902, 0.9828], ["Se", 0.6769, 0.4881, 0.1154], ["W", 0.0104, 0.3231, 0.0502], ["Se", 0.6773, 0.9872, 0.9836], ["Se", 0.6768, 0.9882, 0.1163], ["Y", 0.4257, 0.8327, 0.4134], ["O", 0.1559, 0.951, 0.3984], ["O", 0.8415, 0.1311, 0.7562], ["Y", 0.6587, 0.5822, 0.7065], ["Y", 0.5311, 0.2328, 0.7293], ["O", 0.5048, 0.2893, 0.3409], ["Y", 0.4453, 0.9412, 0.8003], ["Si", 0.0791, 0.5051, 0.6029], ["O", 0.0749, 0.2204, 0.292], ["O", 0.9681, 0.6142, 0.3394], ["Y", 0.8529, 0.135, 0.5615], ["O", 0.2796, 0.7373, 0.7566], ["Y", 0.1903, 0.0306, 0.7152], ["O", 0.7012, 0.6565, 0.4875], ["O", 0.8113, 0.3295, 0.3278], ["O", 0.6064, 0.4274, 0.768], ["Y", 0.9384, 0.5757, 0.4909], ["O", 0.963, 0.2242, 0.488], ["O", 0.727, 0.7795, 0.6574], ["O", 0.2843, 0.3761, 0.2262], ["O", 0.453, 0.2286, 0.231], ["O", 0.9414, 0.2195, 0.383], ["O", 0.9863, 0.2499, 0.8532], ["O", 0.1473, 0.4811, 0.2735], ["Y", 0.6936, 0.7579, 0.3239], ["O", 0.6081, 0.1597, 0.7958], ["O", 0.7869, 0.5121, 0.5505], ["O", 0.6451, 0.9896, 0.5037], ["O", 0.5942, 0.4807, 0.6273], ["O", 0.9755, 0.4349, 0.4348], ["O", 0.9205, 0.8867, 0.3252], ["O", 0.2123, 0.1386, 0.7887], ["O", 0.5261, 0.7372, 0.2805], ["O", 0.7151, 0.2233, 0.5395], ["O", 0.741, 0.198, 0.4381], ["Si", 0.6377, 0.1255, 0.49], ["Y", 0.4745, 0.4037, 0.2771], ["O", 0.4846, 0.3169, 0.8758], ["O", 0.803, 0.9184, 0.8194], ["Y", 0.9971, 0.0937, 0.8001], ["O", 0.6394, 0.712, 0.7671], ["O", 0.063, 0.039, 0.8774], ["O", 0.4826, 0.7049, 0.4582], ["O", 0.1128, 0.8107, 0.7004], ["Y", 0.3254, 0.6438, 0.5281], ["O", 0.3201, 0.4294, 0.3223], ["O", 0.6154, 0.6015, 0.3894], ["Y", 0.7419, 0.9208, 0.7233], ["Si", 0.085, 0.9362, 0.4575], ["O", 0.7584, 0.4985, 0.4308], ["Y", 0.0533, 0.0957, 0.364], ["Y", 0.9498, 0.9522, 0.6229], ["O", 0.6811, 0.2739, 0.6706], ["O", 0.9366, 0.747, 0.6174], ["O", 0.2703, 0.8495, 0.288], ["O", 0.4375, 0.1409, 0.5878], ["O", 0.3069, 0.8026, 0.482], ["Y", 0.3835, 0.4627, 0.6262], ["Y", 0.7426, 0.4689, 0.3436], ["O", 0.0644, 0.606, 0.6479], ["Y", 0.3282, 0.6918, 0.2865], ["O", 0.7789, 0.0485, 0.6435], ["Y", 0.7221, 0.6583, 0.5753], ["Y", 0.1653, 0.2323, 0.5057], ["Y", 0.3183, 0.8285, 0.6776], ["O", 0.4896, 0.0352, 0.3699], ["O", 0.9487, 0.3983, 0.7471], ["Y", 0.3954, 0.1903, 0.4186], ["Y", 0.7152, 0.8521, 0.4665], ["O", 0.0903, 0.5697, 0.5446], ["Y", 0.7069, 0.1105, 0.35], ["O", 0.488, 0.1004, 0.4791], ["O", 0.6741, 0.5642, 0.2854], ["O", 0.6105, 0.0753, 0.2686], ["Y", 0.681, 0.4913, 0.8449], ["O", 0.3114, 0.2774, 0.5759], ["Y", 0.6459, 0.3306, 0.5923], ["Si", 0.3204, 0.1657, 0.6127], ["O", 0.502, 0.6481, 0.5776], ["Si", 0.6637, 0.7775, 0.8279], ["Y", 0.4178, 0.0688, 0.2935], ["O", 0.2597, 0.4494, 0.4888], ["O", 0.2332, 0.2429, 0.415], ["O", 0.319, 0.9595, 0.8537], ["O", 0.4965, 0.4022, 0.4544], ["O", 0.8709, 0.4894, 0.8351], ["O", 0.4329, 0.5248, 0.7058], ["O", 0.2158, 0.0553, 0.4918], ["O", 0.3784, 0.0116, 0.7261], ["Y", 0.2824, 0.115, 0.8644], ["Y", 0.5912, 0.8495, 0.6115], ["O", 0.98, 0.9993, 0.7126], ["Y", 0.8542, 0.2528, 0.6846], ["O", 0.9678, 0.9773, 0.448], ["O", 0.3885, 0.8407, 0.593], ["Y", 0.049, 0.5926, 0.7759], ["Si", 0.6426, 0.5369, 0.4438], ["Si", 0.9865, 0.6914, 0.6665], ["O", 0.0325, 0.1317, 0.5753], ["O", 0.6756, 0.9118, 0.3839], ["O", 0.6679, 0.6694, 0.8675], ["Y", 0.0788, 0.8304, 0.3252], ["O", 0.9569, 0.3497, 0.6096], ["O", 0.1974, 0.5193, 0.8079], ["Y", 0.0215, 0.4606, 0.3468], ["O", 0.5324, 0.8022, 0.8292], ["O", 0.5191, 0.8416, 0.6992], ["O", 0.3565, 0.2254, 0.6739], ["O", 0.2117, 0.0695, 0.3044], ["O", 0.8739, 0.6076, 0.7111], ["Si", 0.1932, 0.3682, 0.2804], ["Y", 0.8259, 0.2778, 0.8137], ["O", 0.7794, 0.8859, 0.5564], ["O", 0.1861, 0.0159, 0.6199], ["Y", 0.3134, 0.948, 0.536], ["Y", 0.4003, 0.6378, 0.7644], ["O", 0.2265, 0.5209, 0.6131], ["Si", 0.912, 0.2736, 0.4387], ["Y", 0.3653, 0.4952, 0.4144], ["O", 0.2877, 0.642, 0.3705], ["O", 0.0368, 0.7953, 0.4873], ["H", 0.6643, 0.1325, 0.2399], ["H", 0.1912, 0.1059, 0.2734], ["H", 0.4684, 0.2198, 0.1939], ["H", 0.2393, 0.3202, 0.1958], ["H", 0.4734, 0.3481, 0.9102], ["H", 0.1523, 0.4316, 0.8246], ["H", 0.0069, 0.2413, 0.8897], ["H", 0.9913, 0.9693, 0.8981]]}, "structure_after_r2scan": {"lattice_angstrom": [[11.424, 0.0, 0.0], [-5.712, 9.894, 0.0], [0.0, 0.0, 25.095]], "sites_fractional": [["W", 0.1789, 0.6458, 0.0517], ["Se", 0.8467, 0.3126, 0.9849], ["Se", 0.8453, 0.3128, 0.1182], ["W", 0.3466, 0.9786, 0.0518], ["Se", 0.013, 0.6463, 0.9847], ["Se", 0.0121, 0.6454, 0.1184], ["W", 0.1767, 0.1436, 0.052], ["Se", 0.846, 0.813, 0.985], ["Se", 0.8451, 0.8114, 0.1182], ["W", 0.3455, 0.4809, 0.0516], ["Se", 0.0115, 0.1466, 0.986], ["Se", 0.0122, 0.1459, 0.1191], ["W", 0.5126, 0.8117, 0.0516], ["Se", 0.1785, 0.4795, 0.9849], ["Se", 0.1798, 0.4803, 0.1187], ["W", 0.514, 0.3117, 0.0505], ["Se", 0.1804, 0.9787, 0.9857], ["Se", 0.1792, 0.9783, 0.1186], ["W", 0.6784, 0.6457, 0.0511], ["Se", 0.3428, 0.3112, 0.9861], ["Se", 0.3471, 0.3121, 0.116], ["W", 0.8457, 0.9792, 0.052], ["Se", 0.5119, 0.646, 0.9844], ["Se", 0.5126, 0.6453, 0.1185], ["W", 0.6797, 0.1452, 0.0513], ["Se", 0.3461, 0.8121, 0.9849], ["Se", 0.3461, 0.8118, 0.1185], ["W", 0.8463, 0.4797, 0.0513], ["Se", 0.5127, 0.1441, 0.9843], ["Se", 0.5139, 0.1455, 0.1174], ["W", 0.0124, 0.8119, 0.0518], ["Se", 0.6803, 0.4799, 0.9843], ["Se", 0.6789, 0.479, 0.1176], ["W", 0.013, 0.3134, 0.0523], ["Se", 0.6794, 0.9781, 0.9848], ["Se", 0.6789, 0.9787, 0.1183], ["Y", 0.4271, 0.8422, 0.4139], ["O", 0.1567, 0.9567, 0.398], ["O", 0.8374, 0.1288, 0.757], ["Y", 0.655, 0.5825, 0.7045], ["Y", 0.5297, 0.232, 0.7277], ["O", 0.5095, 0.3056, 0.3424], ["Y", 0.4425, 0.9413, 0.7994], ["Si", 0.0759, 0.5081, 0.602], ["O", 0.0717, 0.2204, 0.2885], ["O", 0.9767, 0.6187, 0.3398], ["Y", 0.8459, 0.1305, 0.5601], ["O", 0.2763, 0.7383, 0.7565], ["Y", 0.1883, 0.0324, 0.7146], ["O", 0.7011, 0.6623, 0.4855], ["O", 0.8171, 0.3317, 0.3244], ["O", 0.6023, 0.4265, 0.7656], ["Y", 0.9373, 0.5775, 0.4893], ["O", 0.9595, 0.2261, 0.4878], ["O", 0.724, 0.7801, 0.657], ["O", 0.2891, 0.3818, 0.2268], ["O", 0.4626, 0.2582, 0.2339], ["O", 0.9415, 0.2203, 0.3825], ["O", 0.9824, 0.2494, 0.8532], ["O", 0.1547, 0.4886, 0.2726], ["Y", 0.7018, 0.7617, 0.3228], ["O", 0.6038, 0.1623, 0.7964], ["O", 0.785, 0.5149, 0.5489], ["O", 0.6396, 0.9922, 0.4967], ["O", 0.5924, 0.4809, 0.6258], ["O", 0.9772, 0.438, 0.4334], ["O", 0.9258, 0.8907, 0.3252], ["O", 0.2082, 0.1383, 0.7885], ["O", 0.511, 0.6765, 0.2791], ["O", 0.7129, 0.2235, 0.5379], ["O", 0.7416, 0.2062, 0.4356], ["Si", 0.6366, 0.1314, 0.4868], ["Y", 0.486, 0.4425, 0.2817], ["O", 0.4786, 0.3236, 0.8762], ["O", 0.8031, 0.9137, 0.8205], ["Y", 0.9937, 0.0922, 0.8007], ["O", 0.6369, 0.7093, 0.7674], ["O", 0.0658, 0.0431, 0.8798], ["O", 0.4812, 0.7104, 0.4576], ["O", 0.1087, 0.8119, 0.7008], ["Y", 0.3238, 0.6482, 0.5276], ["O", 0.3063, 0.4211, 0.3271], ["O", 0.6129, 0.6049, 0.3875], ["Y", 0.7386, 0.9195, 0.7238], ["Si", 0.0829, 0.9387, 0.4569], ["O", 0.7579, 0.5025, 0.4293], ["Y", 0.0567, 0.1003, 0.3635], ["Y", 0.9459, 0.9541, 0.6231], ["O", 0.681, 0.2702, 0.6704], ["O", 0.9321, 0.7483, 0.6174], ["O", 0.2807, 0.8587, 0.289], ["O", 0.4392, 0.1473, 0.5879], ["O", 0.3064, 0.8084, 0.482], ["Y", 0.3808, 0.4644, 0.6243], ["Y", 0.7485, 0.4698, 0.3424], ["O", 0.0633, 0.6099, 0.6473], ["Y", 0.3352, 0.6945, 0.2875], ["O", 0.7776, 0.0467, 0.6437], ["Y", 0.7189, 0.66, 0.5734], ["Y", 0.1623, 0.2341, 0.5056], ["Y", 0.3134, 0.8282, 0.6771], ["O", 0.4947, 0.048, 0.3686], ["O", 0.9465, 0.3961, 0.7465], ["Y", 0.3976, 0.1997, 0.4176], ["Y", 0.7135, 0.8556, 0.4643], ["O", 0.0889, 0.5743, 0.5439], ["Y", 0.7091, 0.1153, 0.3482], ["O", 0.4868, 0.1074, 0.4774], ["O", 0.6975, 0.5783, 0.2858], ["O", 0.6052, 0.0675, 0.2671], ["Y", 0.6771, 0.4894, 0.8418], ["O", 0.306, 0.2774, 0.5758], ["Y", 0.6508, 0.3341, 0.5921], ["Si", 0.3193, 0.1683, 0.6127], ["O", 0.5001, 0.6498, 0.5768], ["Si", 0.6607, 0.7751, 0.8282], ["Y", 0.4229, 0.0846, 0.2929], ["O", 0.2579, 0.4528, 0.4894], ["O", 0.2314, 0.2451, 0.4163], ["O", 0.3194, 0.9629, 0.8539], ["O", 0.4964, 0.4091, 0.4546], ["O", 0.867, 0.4878, 0.8337], ["O", 0.4316, 0.5296, 0.7036], ["O", 0.2107, 0.0549, 0.4929], ["O", 0.3754, 0.0117, 0.7259], ["Y", 0.2826, 0.1177, 0.8631], ["Y", 0.5865, 0.848, 0.6129], ["O", 0.9771, 0.0005, 0.7131], ["Y", 0.8555, 0.2514, 0.6838], ["O", 0.9664, 0.981, 0.4469], ["O", 0.3877, 0.8438, 0.593], ["Y", 0.0463, 0.5917, 0.7743], ["Si", 0.6425, 0.5415, 0.442], ["Si", 0.9832, 0.6931, 0.6662], ["O", 0.0275, 0.1329, 0.5758], ["O", 0.67, 0.9106, 0.3788], ["O", 0.6607, 0.6645, 0.8681], ["Y", 0.0847, 0.8343, 0.3247], ["O", 0.9505, 0.3538, 0.6084], ["O", 0.1944, 0.5189, 0.8072], ["Y", 0.0271, 0.4643, 0.346], ["O", 0.5323, 0.8043, 0.8285], ["O", 0.5152, 0.8415, 0.7002], ["O", 0.3545, 0.2277, 0.674], ["O", 0.2151, 0.0752, 0.3038], ["O", 0.8702, 0.6063, 0.7105], ["Si", 0.1928, 0.369, 0.28], ["Y", 0.8223, 0.2767, 0.8127], ["O", 0.7733, 0.8906, 0.5552], ["O", 0.1858, 0.0173, 0.6197], ["Y", 0.3164, 0.9554, 0.536], ["Y", 0.3976, 0.6384, 0.7634], ["O", 0.2226, 0.5223, 0.6128], ["Si", 0.912, 0.2762, 0.4376], ["Y", 0.3645, 0.5001, 0.4153], ["O", 0.2926, 0.65, 0.37], ["O", 0.0303, 0.7946, 0.4846], ["H", 0.6599, 0.1122, 0.2364], ["H", 0.1912, 0.1138, 0.2744], ["H", 0.5071, 0.2691, 0.2004], ["H", 0.2601, 0.3008, 0.2061], ["H", 0.4541, 0.3766, 0.8987], ["H", 0.147, 0.43, 0.8231], ["H", 0.0071, 0.2459, 0.8895], ["H", 0.9923, 0.9664, 0.897]]}, "definitions": "The barrier for holes is the channel's valence edge less the insulator's, and that for electrons is the insulator's conduction edge less the channel's. By our own rule, the glass's valence edge passes over one filled level for every 20 anions, which in oxides usually puts it 0.2 to 0.7 eV under the highest, and with nitrogen can put it further. Its conduction edge passes over up to as many empty levels that are spread over fewer than ten atoms.", "run_times": ["r²SCAN and HSE06 on the channel in our DFT code, 2 runs (3 to 12 atoms): 24 to 45 s each on 16 vCPUs (AMD EPYC, Intel Xeon).", "melt, quench and vibrations of the glass with PET-MAD, 6 runs (104 atoms): 2,905 to 3,006 s each on 4 vCPUs (AMD EPYC).", "r²SCAN relaxation of the glass in our DFT code, 6 runs (104 atoms): 149 to 583 s each on 16 vCPUs (AMD EPYC, Intel Xeon).", "levels of the glass in our DFT code, once with HSE06 and twice with dielectric-dependent PBE0, 6 runs (104 atoms): 224 to 432 s each on 16 vCPUs (AMD EPYC, Intel Xeon).", "melt and quench of the film with PET-MAD, 16 runs (129 atoms): 1,687 to 2,812 s each on 4 vCPUs (AMD EPYC).", "relaxation of the sheet on the film with PET-MAD and D3, 16 runs (165 atoms): 199 to 352 s each on 4 vCPUs (Intel Xeon).", "r²SCAN+rVV10 relaxation of the stack in our DFT code, 16 runs (165 atoms): 76 to 188 s each on 16 vCPUs (AMD EPYC)."]}